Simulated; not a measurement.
{"formula": "Sr6CeO8", "space_group": "Fm-3m", "property": "band gap", "method": {"name": "HSE06, without phonons or spin–orbit coupling, but for the values that name the coupling", "program": "dft", "known_error": "In our three tests on gaps that end in an empty f level, HSE06 without spin–orbit coupling lay 0 to 1.1 eV above the measured optical gap."}, "notes": ["HSE06's band edges were sought on its k-mesh, at points where the ground state's bands lie at or near their edges, and where its own levels pointed to a narrower gap. So a place that symmetry doesn't fix is usually taken from those bands, and is only rough.", "The change that spin–orbit coupling makes to the gap is from HSE06 made self-consistent with it.", "Coordinates of k are in the reciprocal axes of the conventional cell."], "structure": {"cell": {"a": 10.28}, "sites": [["Sr", "24d", 0, 0.25, 0.25], ["Ce", "4a", 0, 0, 0], ["O", "8c", 0.25, 0.25, 0.25], ["O", "24e", 0.22, 0, 0]], "relaxed_in": "r²SCAN", "starting_structure": "a calculated one from the Alexandria database"}, "values": {"band_gap_eV": 4.6, "gap_type": "indirect", "valence_top_at": "Γ", "conduction_bottom_at": "X", "least_direct_gap_eV": 4.65, "least_direct_gap_at": "near k = (0.39, 0.39, 0.06)", "band_gap_with_spin_orbit_eV": 4.47, "least_direct_gap_with_spin_orbit_eV": 4.52}, "ground_state": {"method": "r²SCAN", "program": "dft", "energy_above_hull_meV_per_atom": 37, "band_gap_eV": 2.89, "magnetic_order": "none"}, "run_times": {"this_property": ["HSE06 single point with band energies (15 atoms, 4×4×4 k-mesh, bands at 2 k-points): 55 s on 16 vCPUs (AMD EPYC).", "r²SCAN+SOC single point with band energies (15 atoms, 3×3×3 k-mesh, with a search for the band edges over many further k-points): 6 s on 16 vCPUs (AMD EPYC).", "HSE06+SOC single point with band energies (15 atoms, 4×4×4 k-mesh, bands at 1 k-point): 2.8 min on 32 vCPUs (AMD EPYC).", "Together these used 1.8 vCPU-hours."]}}